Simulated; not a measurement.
{"formula": "CaLaAu2", "space_group": "Amm2", "property": "orbital make-up of the electronic states", "method": {"name": "r²SCAN, with Löwdin's projections of the states", "program": "our DFT code", "known_error": "In our tests on 61 crystals, our DFT code and VASP agreed within 0.05 eV on a centre and 1 point on a share nine times in ten, but another choice of orbitals often changes a share by 10 to 60% of itself, and typically moves a centre by 0.1 eV, or by 0.3 for an early metal's d and 0.7 for a metal's p."}, "notes": ["Our DFT code projects the states on free atoms' orbitals, made orthogonal by Löwdin's method, and our own script averages over energy, so counts and shares are approximate.", "A shell's centre is the mean energy of the middle 80% of its filled states, over all its element's atoms, and its marks are the means around their 10% and 90% points. Its count includes its share of the bonds, so a formally empty shell has one too.", "Energies are from the Fermi level, and states are counted down to −12 eV, or −17 for La 5d. A shell may have gaps between its marks, so its centre is a mean and needn't be a level. Weight in a distant band can pull a mark far out, and the centre too.", "Densities of states are of both spins, and are converged to about 5%, except beside narrow peaks and in dips. Those at the Fermi level are averaged over about 0.1 eV, so beside a steep edge they take in its tail.", "The rest of the states lies in shells that aren't named, such as most elements' outer s, or in no orbital, as between the atoms. Most metals' empty p shells aren't projected on, so their neighbours' counts and shares take in part of that weight.", "The empty d shell of Ca is projected on for the shares, and not for the counts.", "The d shells of Ca and La are wide enough to take in part of the neighbours' states, so their weight in the filled states and at the Fermi level can be too high.", "The f shell of La is empty in the free atom, so its count is mixed in from other states, and its weight in the filled states and at the Fermi level depends much on the projection.", "These states are calculated without spin–orbit coupling, which would split Au 5d."], "structure": {"cell": {"a": 4.756, "b": 4.009, "c": 11.114}, "sites": [["Ca", "2a", 0, 0, 0], ["La", "2b", 0.5, 0, 0.2726], ["Au", "2a", 0, 0, 0.7217], ["Au", "2b", 0.5, 0, 0.5524]], "relaxed_in": "r²SCAN", "starting_structure": "a calculated one from the Alexandria database"}, "values": {"filled_shells": {"La 5d": {"electrons_per_atom": 2.4, "centre_eV": -2.3, "lower_mark_eV": -5.6, "upper_mark_eV": -0.2}, "La 4f": {"electrons_per_atom": 0.2, "centre_eV": -2.4, "lower_mark_eV": -5.4, "upper_mark_eV": -0.1}, "Au 5d": {"electrons_per_atom": 9.7, "centre_eV": -4.9, "lower_mark_eV": -5.7, "upper_mark_eV": -4.1}}, "states_at_the_fermi_level_per_eV_per_atom": 0.72, "mean_states_per_eV_per_atom_in_ranges_from_the_fermi_level": {"−1.5 to 0 eV": 0.47, "−0.3 to 0 eV": 0.72, "0 to 0.3 eV": 0.69, "0 to 1.5 eV": 0.8}, "shares_at_the_fermi_level_percent": {"La 5d": 43, "Ca 3d": 15, "La 4f": 5, "Au 5d": 3, "the rest": 34}, "states_at_the_fermi_level_per_eV_per_atom_of_its_element": {"Ca 3d": 0.43, "La 5d": 1.24, "La 4f": 0.14, "Au 5d": 0.045}}, "ground_state": {"method": "r²SCAN", "program": "our DFT code", "energy_above_hull_meV_per_atom": 10, "magnetic_order": "none"}, "notes_on_the_results": {"notes": ["Within 1.5 eV of the Fermi level the density of states, per eV and atom and averaged over about 0.1 eV, is highest (1.02) at the upper end of that range. Within 1.5 eV of the Fermi level it is lowest (0.14) at the lower end of that range.", "The remaining notes are on the crystal's structure and ground state.", "The crystal lies 10 meV per atom above another structure of this formula, one built by analogy with a form of LaEuAu₂, in space group P2_1/m."]}, "run_times": {"this_property": ["Our DFT code, r²SCAN single point with density of states, 2 runs (4 atoms, 800 k-points, 4,046-point k-mesh for the density of states): 31 to 36 s each on 16 vCPUs (Intel Xeon).", "Of these, the runs added for the analysis of the shells (methods run: r²SCAN) used 9.6 vCPU-minutes.", "Of these, the runs added for the analysis of the Fermi level (methods run: r²SCAN) used 8.3 vCPU-minutes.", "A calculation may also rest on runs that weren't added for it."]}}